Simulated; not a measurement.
{"film": "amorphous InGaZnO₄ of low density (5.24 g/cm³)", "defect": "one H in an oxygen vacancy", "method": "Plane-wave PAW DFT in VASP 6.6.1, with the potentials In_d, Ga_d_GW, Zn, O and H, at 450 eV, in a periodic amorphous cell of about 72 metal atoms, made self-consistent at the one k-point (¼, ¼, ¼). Each run begins with a rough one in PBEsol, which in a charged cell gives a BRMIX warning, as it starts from neutral atoms. Every run is a single point at a structure that r²SCAN relaxed in our DFT code, in a cell that a learned potential had quenched. A defect's structure is a minimum from a search about one site. It needn't be the lowest there, nor its charge the stable one. The cell has one defect for about 100 O, and a uniform background cancels any charge. Its O are matched to the perfect film's by the least movement, which also names any vacant site, and a distance from the defect is from the nearest of that site and its H. r²SCAN and LAK are meta-GGAs, and HSE06 is a screened hybrid. A shift is a core electron's binding energy, as XPS sees it, less its element's mean in the perfect cell. An initial-state shift has no hole, and is that of the depth of r²SCAN's 1s level, for the metals too. A shift with the hole comes from the cost in total energy of taking an electron from one atom's O 1s, In 3d, Ga 2p or Zn 2p shell and out of the cell, while the valence electrons relax, without spin, and the atoms and the other core electrons are held. That cost less the 1s level's depth is set against its mean over eight O, or two atoms of that metal, drawn at random from the perfect cell, and the difference is added to the initial-state shift. A defect's cell is aligned with the perfect one on the levels of the half of the atoms that lie furthest from the defect. The atoms described are any hydroxyl's O, the nearest metal to any H on metal and, where electrons are trapped, the nearby metal or pair of metals whose spheres gain most s electrons in r²SCAN. Beside an H, those must also match the metals that hold the electrons in our DFT code. If that leaves no O or no metal, the most changed one is added, which is that within 4 Å whose 1s level the defect moves most, up or down. In, Ga and Zn count as bonded to O within 2.65, 2.35 and 2.5 Å, and to H within 2.45, 2.2 and 2.25, and H to O within 1.3.", "film's_making": "The film is modelled by 8 cubic, periodic and stoichiometric cells of 168 atoms, with no surface and no hydrogen of their own. A learned potential cooled each from a melt, at 10 K/ps from 1,900 to 700 K, in a swollen box that it then released, which left it less dense, with wider voids. r²SCAN relaxed the cells to zero pressure, though a cube keeps a shear stress of about 1 GPa, and aged them: it put a vacancy (neutral, and +2) or a proton at each O, or a hydride beside each metal atom, relaxed, undid that and relaxed again, and kept any form that was over 0.04 eV lower with no O–O or metal–metal bond. A wider search can still find lower ones. A sputtered or ALD film isn't made so, and its structure may differ.", "known_errors": "An initial-state shift can have the wrong sign beside a defect: in our first 450 or so defects, r²SCAN's hole added 0.4 to 1.0 eV at a hydroxyl, and took 0.3 to 1.0 eV from a metal with trapped electrons, 0.2 ± 0.1 from a hydride's metal and 0.1 ± 0.2 from an O beside a vacancy. Beside a charged defect that was alone, with no free carriers, the shifts would be roughly 0.2 eV higher for each positive charge and lower for each negative one, which can be 100% of them, and that isn't added. The few drawn atoms leave the zero of the shifts with a hole unsure by about 0.04 eV, or 8% of a shift of 0.5 eV. In five defects' cells, a cutoff of 600 eV or four k-points moved r²SCAN's shifts by at most 0.01 eV, or 2% of their mean size. Between gases, such shifts were within about 5% of those of PySCF with all electrons, though each metal had only two or three gases. No larger cell was tried, and no second code has repeated a film.", "lab_check": "Against hydroxyls' measured O 1s shifts in eight crystalline hydroxides and oxyhydroxides, r²SCAN's were 14% (0.16 eV) off on average, mostly too small, which passes our bar of 25%. LAK's and HSE06's were 12% off. In amorphous InGaZnO₄, ZnGa₂O₄ and ZnAl₂O₄, seven separations of O 1s from a metal's line, less the same in that metal's own oxide, were 92% (0.23 eV) off in r²SCAN, which misses that bar, though the sources themselves scatter by 0.1 to 0.3 eV. The shifts of metal–metal bonds in GaSe and InSe had the right sign and were 33% too small, but are too few for a test. No shift at a vacancy or a hydride was checked.", "series": "XPS shifts: single H atoms in oxygen vacancies in amorphous InGaZnO₄ of low density (5.24 g/cm³)", "cell": {"name": "cell 6, site 94", "atoms_with_no_defect": "In24 Ga24 Zn24 O96", "side_Å": 13.49, "film's_density_g/cm³": 5.24}, "charge": "+1", "hydrogen_is": "H on metal", "metals_about_the_vacant_site_in_the_perfect_film": "In2Ga", "atoms_within_4_Å_of_the_defect_or_described_below,_by_their_numbers_in_this_cell,_xyz_in_Å": "the vacant site: 0.32 0.75 0.47; H 167: 0.00 0.00 0.00; In 6: -1.58 0.26 0.97; In 14: 1.64 -0.83 0.49; O 163: 1.59 0.67 2.05; Ga 35: 0.73 2.45 1.52; O 157: -1.10 2.28 1.21; O 102: 2.22 2.64 0.26; O 145: -0.62 -0.69 -2.54; O 137: 1.05 -2.53 -0.51; O 101: 2.58 0.05 -1.24; O 147: -1.85 -1.77 1.34; Ga 30: 2.34 1.86 -1.38; O 82: -2.65 1.14 -0.69; O 78: 0.71 1.93 -2.38; In 12: -1.42 1.17 -2.54; In 17: 1.36 -0.37 -2.88; O 131: -1.50 0.07 3.12; In 22: -0.33 -2.72 -2.13; O 88: 0.36 2.67 3.38; In 7: 0.32 0.55 4.04; O 135: 0.66 4.44 1.29; Zn 65: -1.72 3.00 3.02; Ga 34: -1.30 -1.97 3.20; O 121: 3.37 -1.76 1.21; Zn 71: 3.37 0.89 3.06", "atoms": [{"line": "O 1s of atom 121", "is": "the most changed O within 4 Å", "neighbours_(and_how_many_O_each_metal_has)": "Zn at 1.81 Å (3 O), Ga at 1.83 Å (4 O), In at 2.10 Å (4 O)", "from_the_defect_Å": 3.99, "in_the_perfect_film": "Ga at 1.79 Å (4 O), Zn at 1.87 Å (4 O), In at 2.15 Å (5 O)", "moved_from_there_Å": 0.39, "initial-state_shift_in_r²SCAN_eV": 0.63, "of_which_the_change_from_the_perfect_film_eV": 0.76, "shift_with_the_hole_eV": {"r²SCAN": 0.78, "LAK": 0.8, "HSE06": 0.79}}, {"line": "In 3d of atom 6", "is": "the nearest metal to an H on metal", "neighbours": "O at 2.08, 2.09, 2.16 and 2.16 Å; H at 1.87 Å; nearest metal Ga at 3.17 Å", "from_the_defect_Å": 1.87, "in_the_perfect_film": "O at 2.08, 2.11, 2.14, 2.15 and 2.19 Å; nearest metal Ga at 2.97 Å", "moved_from_there_Å": 0.1, "initial-state_shift_in_r²SCAN_eV": 0.29, "of_which_the_change_from_the_perfect_film_eV": 0.16, "shift_with_the_hole_eV": {"r²SCAN": 0.13, "LAK": 0.1, "HSE06": 0.14}}], "other_atoms_within_4_Å": {"columns": "the atom (and its neighbours), its distance from the defect in Å, its initial-state shift in r²SCAN, and the change in that from the perfect film, in eV", "rows": ["In 14 (4 O and 1 H, was 5 O) 1.90 0.38 0.45", "O 163 (In2GaZn, was In2Zn2) 2.02 0.32 0.56", "Ga 35 (5 O) 2.04 0.51 -0.08", "O 157 (InGaZn, was InGaZn2) 2.22 -0.18 -0.18", "O 102 (Ga3, was Ga3Zn) 2.69 0.93 0.05", "O 145 (In3) 2.70 0.18 0.05", "O 137 (In3) 2.79 -0.54 -0.05", "O 101 (In2Ga) 2.86 0.51 0.05", "O 147 (In2Ga) 2.89 -0.20 -0.07", "Ga 30 (4 O) 2.96 0.58 0.04", "O 82 (In2Zn2) 2.97 0.65 0.20", "O 78 (In3Ga) 3.11 0.33 0.02", "In 12 (5 O) 3.13 0.54 0.17", "In 17 (5 O) 3.21 0.38 0.04", "O 131 (In2GaZn) 3.28 -0.26 0.00", "In 22 (6 O) 3.48 0.01 0.00", "O 88 (InGa2Zn) 3.48 0.28 -0.27", "In 7 (6 O) 3.58 0.12 0.09", "O 135 (Ga3) 3.80 0.17 -0.46", "Zn 65 (4 O) 3.96 -0.21 -0.21", "Ga 34 (5 O) 3.97 -0.36 0.01", "Zn 71 (4 O, was 5 O) 4.00 0.37 0.36"]}, "initial-state_shifts_in_r²SCAN_of_the_cell's_95_O": {"mean_change_from_the_perfect_film_of_the_13_within_4_Å_eV": 0.05, "greatest_eV": {"here": 1.03, "at_the_same_sites_in_the_perfect_film": 1.04}, "number_over_+0.8_eV": {"here": 4, "at_the_same_sites_in_the_perfect_film": 4}}, "rough_addition_to_the_shifts_beside_the_defect_if_it_were_alone,_with_no_background_or_free_carriers,_as_a_point_charge_in_the_film's_calculated_static_permittivity_eV": 0.25, "mean_seconds_for_one_hole_on_16_vCPUs,_with_the_last_two_starting_from_r²SCAN's_orbitals": {"the start in PBEsol": 420, "r²SCAN": 745, "LAK": 984, "HSE06": 4116}, "run_times": ["r²SCAN ground state, with core levels and field gradients, in VASP, 2 runs (168 atoms): 513 to 827 s each on 16 vCPUs (AMD EPYC, Intel Xeon).", "single points with a core hole in r²SCAN, then LAK, then HSE06, in VASP, 2 runs (168 atoms): 4,057 to 8,478 s each on 16 vCPUs (AMD EPYC, Intel Xeon).", "LAK ground state, with core levels and field gradients, in VASP (168 atoms): 1,317 s on 16 vCPUs (AMD EPYC).", "HSE06 ground state, with core levels and field gradients, in VASP (168 atoms): 2,466 s on 16 vCPUs (Intel Xeon)."]}